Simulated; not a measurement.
{"formula": "Sr2Pt4ZnGe3", "space_group": "P-4m2", "property": "orbital make-up of the electronic states", "method": {"name": "r²SCAN, with Löwdin's projections of the states", "program": "our DFT code", "known_error": "In our tests on 61 crystals, our DFT code and VASP agreed within 0.05 eV on a centre and 1 point on a share nine times in ten, but another choice of orbitals often changes a share by 10 to 60% of itself, and typically moves a centre by 0.1 eV, or by 0.3 for an early metal's d and 0.7 for a metal's p."}, "notes": ["Our DFT code projects the states on free atoms' orbitals, made orthogonal by Löwdin's method, and our own script averages over energy, so counts and shares are approximate.", "A shell's centre is the mean energy of the middle 80% of its filled states, over all its element's atoms, and its marks are the means around their 10% and 90% points. Its count includes its share of the bonds, so a formally empty shell has one too.", "In our tests against measurement (in arXiv:1505.05245 and arXiv:2007.11150), r²SCAN put the d states of Zn and Cd 1.6 to 3.2 eV too high.", "Energies are from the Fermi level, and states are counted down to −12 eV, or −17 for Zn 3d, Ge 4s and Ge 4p. A shell may have gaps between its marks, so its centre is a mean and needn't be a level. Weight in a distant band can pull a mark far out, and the centre too.", "Densities of states are of both spins, and are converged to about 5%, except beside narrow peaks and in dips. Those at the Fermi level are averaged over about 0.1 eV, so beside a steep edge they take in its tail.", "The rest of the states lies in shells that aren't named, such as most elements' outer s, or in no orbital, as between the atoms. Most metals' empty p shells aren't projected on, so their neighbours' counts and shares take in part of that weight.", "The empty d shell of Sr is projected on for the shares, and not for the counts.", "The d shell of Sr is wide enough to take in part of the neighbours' states, so its weight at the Fermi level can be too high.", "These states are calculated without spin–orbit coupling, which would split Pt 5d."], "values": {"filled_shells": {"Pt 5d": {"electrons_per_atom": 9.1, "centre_eV": -3.61, "lower_mark_eV": -5.4, "upper_mark_eV": -2.0}, "Zn 3d": {"electrons_per_atom": 10.0, "centre_eV": -7.49, "lower_mark_eV": -7.6, "upper_mark_eV": -6.9}, "Ge 4s": {"electrons_per_atom": 1.6, "centre_eV": -9.09, "lower_mark_eV": -10.5, "upper_mark_eV": -2.5}, "Ge 4p": {"electrons_per_atom": 3.1, "centre_eV": -3.68, "lower_mark_eV": -6.1, "upper_mark_eV": -0.5}}, "states_at_the_fermi_level_per_eV_per_atom": 0.51, "mean_states_per_eV_per_atom_in_ranges_from_the_fermi_level": {"−1.5 to 0 eV": 0.42, "−0.3 to 0 eV": 0.5, "0 to 0.3 eV": 0.47, "0 to 1.5 eV": 0.39}, "shares_at_the_fermi_level_percent": {"Ge 4p": 35, "Pt 5d": 29, "Sr 4d": 18, "Ge 4s": 3, "the rest": 14}, "states_at_the_fermi_level_per_eV_per_atom_of_its_element": {"Sr 4d": 0.47, "Pt 5d": 0.37, "Zn 3d": 0.012, "Ge 4s": 0.059, "Ge 4p": 0.6}}, "structure": {"cell": {"a": 4.405, "c": 10.107}, "sites": [["Sr", "2g", 0, 0.5, 0.2527], ["Pt", "1a", 0, 0, 0], ["Pt", "1b", 0.5, 0.5, 0], ["Pt", "2g", 0, 0.5, 0.6271], ["Zn", "1c", 0.5, 0.5, 0.5], ["Ge", "1d", 0, 0, 0.5], ["Ge", "2g", 0, 0.5, 0.8741]], "relaxed_in": "r²SCAN", "starting_structure": "a calculated one from the Alexandria database"}, "ground_state": {"method": "r²SCAN", "program": "our DFT code", "energy_above_hull_meV_per_atom": 7, "magnetic_order": "none"}, "notes_on_the_results": {"notes": ["Within 1.5 eV of the Fermi level the density of states, per eV and atom and averaged over about 0.1 eV, is highest (0.56) at −0.50 eV. Within 1.5 eV of the Fermi level it is lowest (0.26) at −1.45 eV."]}, "run_times": {"this_property": ["Our DFT code, r²SCAN single point with density of states, 2 runs (10 atoms, 256 k-points, 1,575-point k-mesh for the density of states): 33 s each on 16 vCPUs (AMD EPYC).", "Of these, the runs added for the analysis of the shells (methods run: r²SCAN) used 8.8 vCPU-minutes.", "Of these, the runs added for the analysis of the Fermi level (methods run: r²SCAN) used 8.8 vCPU-minutes.", "A calculation may also rest on runs that weren't added for it."]}}